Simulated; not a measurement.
{"formula": "CePuO5", "space_group": "C2/c", "property": "Bader charges", "method": {"name": "r²SCAN+U (U = 1 eV on Ce and 1 eV on Pu), with Bader's analysis of the density", "program": "our DFT code", "known_error": "In our tests on over 100 crystals, our DFT code's and VASP's mean charges of an element differed by 0.01 e in the median, and by about 0.3 e at most, in perchlorates, where our DFT code's match a calculation with all the electrons."}, "notes": ["Sites are numbered by element in the order of the structure's list, and are given only where an element's atoms differ by 0.05 e or more.", "A Bader charge is not an oxidation state: in a salt it's usually smaller, and in an alloy it also counts how the atoms share the space.", "Our own script averages the atoms' charges, and gives any maximum of the density on a bond between two like atoms of a non-metal or metalloid to those atoms.", "The values leave out spin–orbit coupling.", "The remaining notes are on the crystal's structure and ground state.", "In our tests on UO₂, CeO₂ and CeF₃, the gap in r²SCAN+U was about 1 to 3 eV too narrow (against the measured gaps in Chen and Kaltsoyannis, J. Phys. Chem. C 126, 11426, 2022; Lukens et al., Chemical Science, 2023; and Itoh et al., Journal of Luminescence, 2009).", "With spin–orbit coupling a gap in r²SCAN+U is usually too narrow, so it needn't be nearer the real one than the gap without.", "r²SCAN+U can choose the wrong magnetic order, or give one to a crystal that really has none."], "caution": "The crystal's structure or ground state is in some doubt; see the notes after the results.", "structure": {"cell": {"a": 9.371, "b": 6.771, "c": 7.868, "beta": 116.13}, "sites": [["Ce", "4e", 0, 0.4685, 0.25], ["Pu", "4a", 0, 0, 0], ["O", "4e", 0, 0.1329, 0.25], ["O", "8f", 0.0155, 0.3142, 0.9551], ["O", "8f", 0.2191, 0.02, 0.6153]], "relaxed_in": "r²SCAN+U (U = 1 eV on Ce and 1 eV on Pu)", "starting_structure": "a calculated one from the Alexandria database"}, "values": {"mean_charges_e": {"Ce": 2.47, "Pu": 2.75, "O": -1.04}, "charges_of_unlike_sites_e": {"O1": -1.12, "O2": -1.12, "O3": -0.93}, "mean_basin_volumes_Å3": {"Ce": 16.4, "Pu": 14.3, "O": 16.3}}, "ground_state": {"method": "r²SCAN+U", "program": "our DFT code", "energy_above_hull_meV_per_atom": 183, "magnetic_order": "ferromagnetic", "kind_of_order_is_decided_in_this_method": false}, "notes_on_the_results": {"notes": ["The remaining notes are on the crystal's structure and ground state.", "The ground state's moments on plutonium are the spins alone, without the orbital moments that spin–orbit coupling brings. The real moments on plutonium, and their order, may be quite different, or they may vanish.", "The magnetic order is undecided, since the lowest states are too close to rank with confidence.", "The gap depends on the order: in r²SCAN+U and on the same k-points, another state, with opposed spins and no net moment, has a gap that is 0.17 eV wider."]}, "run_times": {"this_property": ["Our DFT code, r²SCAN+U single point with Bader charges (14 atoms, 240 k-points, spin-polarised): 89 s on 16 vCPUs (Intel Xeon)."]}}